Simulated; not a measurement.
{"material": "amorphous SiO₂/largely crystalline HfO₂ with an oxide layer of 50% Lu and 50% Pa", "family": "dipole layers between amorphous silica and largely crystalline hafnia", "design": {"dopant": "Lu", "codopant": "Pa", "share": 50}, "added_cations_1e14_per_cm2": {"Lu": 3.63, "Pa": 3.63}, "method": "Learned potentials made this structure. NEP89 quenched the two films, and PET-MAD relaxed them, and then, with every mass set to 25 u, melted the middle of the stack at 5000 K, held it at 3200 K for 4.5 ps, cooled it to 1400 K in 9 ps and then to 100 K, and relaxed it. r²SCAN at 500 eV (PAW, Γ point, dipole correction) then relaxed it for up to 12 steps, towards 0.12 eV/Å. Atoms tagged 0 stayed where the potentials put them, and those tagged 2 moved as one body. The undoped stacks' and crystalline oxides' values were calculated beforehand in the DFT code, with the same PAW files. A threshold shift is the vacuum step of a blank, which is the same stack with a layer of HfO₂, less this stack's.", "check_against_measurements": "This method missed its check: for six elements, differences between mean shifts were 0.32 V off, where 0.25 was allowed and predicting no change gives 0.44. That supports a large change's direction, and not its size. The other quantities are unchecked. No measured shift was compared for Lu. No measured shift was compared for Pa.", "limits": "There is no silicon channel, gate metal or fixed charge, and the layer was put at the interface by hand. The potentials have no explicit long-range electrostatics. PET-MAD's energies favour large dipoles more than r²SCAN's do, so it probably exaggerates differences between layers. The slab's free faces can set its gap. The melt's height is fixed by an assumed volume for each oxide, which the added thickness mostly repeats.", "note": "This is one small glass. Its step scatters from glass to glass by 0.6 to 1.2 V, depending on the layer, so only the mean of many is a prediction. A state's shares are as the DFT code divides it among the atoms, and another division would give other shares.", "zero_of_the_shifts": "The blank only adds HfO₂ to HfO₂, which should shift nothing, yet its vacuum step lies 0.26 ± 0.05 V from that of the stack with no layer, for an unknown cause. So the zero of these shifts is unsure by about that much, and those from the blank were mostly more negative than the measured ones.", "threshold_shift_of_all_cells_V": {"mean": 0.011, "standard_error": 0.061, "cells": 128, "mean_from_the_stack_with_no_layer": 0.276}, "r2SCAN": {"vacuum_step_hafnia_less_silica_eV": -0.42, "slab_gap_eV": 1.849, "highest_filled_state_shares": {"Si": 0.0, "O": 0.96, "Hf": 0.04, "Lu": 0.0, "Pa": 0.0}, "lowest_empty_state_shares": {"Si": 0.0, "O": 0.09, "Hf": 0.0, "Lu": 0.0, "Pa": 0.91}, "threshold_shift_V": -1.089, "largest_force_left_eV_per_angstrom": 0.067, "dopants": {"Lu": {"effective_coordination_number": 5.36, "oxygen_bond_angstrom": 2.195, "share_of_its_oxygens_on_Si": 0.5, "share_of_its_oxygens_on_Hf": 0.67}, "Pa": {"effective_coordination_number": 5.17, "oxygen_bond_angstrom": 2.159, "share_of_its_oxygens_on_Si": 0.4, "share_of_its_oxygens_on_Hf": 0.55}}, "Si_O_Si_bridges": 39, "oxygens_on_one_Si": 18, "O_O_bonds": 0}, "structure_from_the_learned_potentials": {"cell_angstrom": [10.5, 10.5, 30.0], "elements": "Si O O O O O O Si O Si O O Si O Si Si O O O O O O O Si O Si Si Si O Si O O Si O Si O O O Si Si O O O O O O Si Si O O O O O O Si Si O O O O O Si Si O O O O Si O Si O Si O Hf Hf O Hf Hf Hf O O Hf Hf O O Hf Hf O Hf O O O O O O O Hf O Hf Hf O O O Hf O O O O O O Hf O O Hf O O O Hf O O O Hf O O O Hf O Hf O O O O O O O Hf Hf O Hf Hf O O O O O O O O O O Lu O Lu Lu O O Pa Lu O O Pa Pa O O O O Pa O", "tags": "000101010101000101100110101010011100000101101001111000110010110010111110122221212221221211212122211112212211221111111222222112211121212112212111111111111111111111111111", "positions_angstrom": [[4.192, 7.309, 6.466], [10.113, 2.678, 7.142], [5.676, 0.878, 5.344], [2.442, 5.39, 19.524], [7.445, 2.252, 6.849], [3.646, 5.579, 12.706], [2.158, 2.069, 6.62], [5.502, 9.952, 11.177], [2.629, 6.923, 6.238], [3.178, 2.061, 15.616], [1.363, 6.406, 8.566], [1.17, 8.92, 9.719], [7.486, 5.762, 8.8], [6.693, 7.176, 8.687], [5.198, 10.013, 6.163], [8.232, 0.316, 9.993], [8.448, 8.192, 6.599], [7.938, 5.302, 10.282], [9.105, 5.412, 12.555], [10.499, 6.681, 6.199], [5.989, 3.708, 5.476], [2.661, 4.372, 10.797], [10.184, 6.844, 10.57], [3.377, 1.341, 7.416], [5.93, 9.42, 12.622], [1.363, 6.176, 6.939], [9.854, 0.064, 12.768], [5.959, 2.256, 6.226], [0.972, 5.938, 13.43], [1.162, 3.162, 7.302], [6.44, 9.789, 7.184], [10.425, 4.243, 10.631], [1.095, 7.311, 9.9], [9.563, 1.51, 13.423], [8.837, 1.728, 7.446], [5.156, 6.067, 6.106], [8.263, 9.516, 9.002], [6.666, 4.734, 7.846], [5.213, 7.354, 9.304], [10.021, 5.348, 13.89], [4.788, 8.552, 5.56], [7.846, 3.324, 14.544], [4.698, 6.085, 10.204], [4.737, 2.256, 7.326], [6.711, 0.397, 10.588], [1.644, 3.34, 8.858], [6.424, 5.077, 6.252], [9.298, 2.586, 14.617], [5.374, 8.192, 17.123], [3.976, 2.474, 14.308], [2.785, 8.339, 16.492], [8.926, 6.031, 8.117], [8.643, 1.626, 9.054], [3.774, 10.405, 6.832], [2.54, 6.059, 13.814], [9.42, 5.461, 10.983], [4.245, 7.67, 8.063], [7.83, 5.786, 5.751], [5.242, 8.674, 10.222], [1.404, 4.589, 6.615], [9.321, 0.126, 11.202], [5.928, 9.563, 14.232], [8.938, 6.659, 6.606], [8.978, 0.225, 6.834], [1.361, 2.094, 11.14], [2.813, 1.052, 8.913], [2.34, 6.988, 10.905], [1.357, 3.533, 10.404], [2.377, 0.637, 15.714], [3.382, 5.758, 11.124], [2.979, 7.595, 14.018], [8.029, 9.513, 7.392], [4.451, 9.554, 14.897], [9.639, 1.657, 24.23], [4.391, 9.49, 23.128], [0.892, 8.051, 24.653], [6.14, 1.655, 24.23], [6.376, 5.424, 20.476], [9.639, 6.906, 24.228], [1.937, 1.557, 19.999], [2.641, 8.374, 22.836], [7.889, 9.493, 23.132], [2.64, 6.903, 24.226], [0.895, 3.988, 21.112], [0.887, 5.611, 24.595], [0.89, 4.24, 23.127], [9.562, 8.261, 20.452], [7.885, 5.613, 24.602], [2.682, 3.389, 20.239], [7.014, 1.647, 19.217], [7.891, 2.805, 24.656], [6.869, 2.726, 16.874], [6.14, 3.126, 22.84], [10.328, 3.843, 14.414], [7.891, 8.055, 24.656], [4.389, 8.052, 24.654], [7.888, 4.243, 23.13], [4.501, 1.716, 16.688], [5.404, 2.763, 18.4], [2.27, 4.848, 17.367], [8.949, 4.505, 18.005], [2.64, 3.123, 22.835], [4.388, 2.802, 24.654], [2.44, 10.163, 20.329], [7.885, 0.364, 24.604], [9.628, 0.404, 22.645], [2.456, 8.094, 19.603], [7.873, 7.115, 17.2], [0.892, 2.802, 24.654], [2.635, 0.399, 22.644], [3.274, 6.615, 20.658], [4.329, 9.763, 21.051], [2.225, 10.231, 18.284], [4.292, 6.949, 15.87], [3.889, 6.016, 17.468], [7.676, 9.506, 20.715], [7.854, 9.82, 17.195], [0.89, 9.49, 23.128], [9.639, 8.378, 22.84], [6.135, 0.403, 22.644], [0.887, 0.361, 24.597], [4.39, 4.241, 23.127], [2.636, 5.649, 22.643], [0.992, 10.217, 12.696], [9.95, 8.718, 18.635], [6.14, 6.903, 24.229], [6.134, 5.652, 22.642], [5.959, 0.522, 20.557], [8.07, 4.371, 20.907], [4.671, 2.025, 20.236], [4.39, 0.36, 24.6], [10.425, 6.527, 20.171], [6.141, 8.376, 22.841], [4.397, 4.612, 21.028], [9.628, 5.653, 22.643], [9.954, 4.671, 19.894], [8.286, 1.232, 17.624], [9.64, 3.128, 22.84], [2.64, 1.654, 24.227], [1.238, 8.131, 17.855], [4.39, 5.61, 24.599], [0.912, 6.302, 17.336], [5.15, 7.052, 20.056], [0.721, 9.401, 21.05], [7.758, 6.948, 19.996], [6.751, 8.24, 14.763], [6.714, 0.399, 14.676], [5.442, 10.1, 18.79], [9.223, 9.387, 13.681], [2.093, 3.048, 16.285], [4.056, 10.003, 17.056], [2.89, 5.423, 15.254], [1.992, 9.338, 14.646], [1.106, 1.669, 17.867], [0.259, 8.855, 15.971], [9.52, 1.854, 16.06], [2.042, 0.169, 10.653], [5.998, 2.3, 14.91], [5.96, 5.508, 15.654], [3.517, 3.413, 18.406], [7.616, 4.964, 16.622], [6.689, 8.329, 18.704], [6.193, 4.598, 18.646], [0.908, 3.685, 18.635], [9.215, 6.201, 15.021], [9.805, 1.199, 18.706], [8.713, 8.426, 15.579], [4.054, 0.19, 11.327]]}, "structure_after_r2SCAN": {"cell_angstrom": [10.5, 10.5, 30.0], "elements": "Si O O O O O O Si O Si O O Si O Si Si O O O O O O O Si O Si Si Si O Si O O Si O Si O O O Si Si O O O O O O Si Si O O O O O O Si Si O O O O O Si Si O O O O Si O Si O Si O Hf Hf O Hf Hf Hf O O Hf Hf O O Hf Hf O Hf O O O O O O O Hf O Hf Hf O O O Hf O O O O O O Hf O O Hf O O O Hf O O O Hf O O O Hf O Hf O O O O O O O Hf Hf O Hf Hf O O O O O O O O O O Lu O Lu Lu O O Pa Lu O O Pa Pa O O O O Pa O", "tags": "000101010101000101100110101010011100000101101001111000110010110010111110122221212221221211212122211112212211221111111222222112211121212112212111111111111111111111111111", "positions_angstrom": [[4.192, 7.309, 6.466], [10.113, 2.678, 7.142], [5.676, 0.878, 5.344], [2.648, 5.771, 19.56], [7.445, 2.252, 6.849], [3.67, 5.73, 12.702], [2.158, 2.069, 6.62], [5.537, 9.954, 11.171], [2.629, 6.923, 6.238], [3.34, 2.398, 15.608], [1.363, 6.406, 8.566], [1.211, 8.989, 9.663], [7.486, 5.762, 8.8], [6.693, 7.176, 8.687], [5.198, 10.013, 6.163], [8.244, 0.326, 9.995], [8.448, 8.192, 6.599], [7.965, 5.356, 10.299], [9.255, 5.671, 12.564], [10.499, 6.681, 6.199], [5.989, 3.708, 5.476], [2.644, 4.423, 10.832], [10.183, 6.954, 10.492], [3.377, 1.341, 7.416], [5.998, 9.473, 12.616], [1.363, 6.176, 6.939], [9.938, 0.299, 12.749], [5.959, 2.256, 6.226], [1.113, 6.328, 13.536], [1.162, 3.162, 7.302], [6.44, 9.789, 7.184], [10.436, 4.331, 10.633], [1.113, 7.378, 9.857], [9.755, 1.8, 13.319], [8.837, 1.728, 7.446], [5.156, 6.067, 6.106], [8.263, 9.516, 9.002], [6.666, 4.734, 7.846], [5.213, 7.354, 9.304], [10.173, 5.652, 13.905], [4.788, 8.552, 5.56], [8.029, 3.637, 14.445], [4.686, 6.085, 10.184], [4.737, 2.256, 7.326], [6.717, 0.416, 10.559], [1.644, 3.34, 8.858], [6.424, 5.077, 6.252], [9.463, 2.88, 14.522], [5.547, 8.532, 17.166], [4.104, 2.842, 14.289], [2.995, 8.675, 16.498], [8.926, 6.031, 8.117], [8.643, 1.626, 9.054], [3.774, 10.405, 6.832], [2.705, 6.338, 13.869], [9.453, 5.578, 10.978], [4.245, 7.67, 8.063], [7.83, 5.786, 5.751], [5.262, 8.672, 10.226], [1.404, 4.589, 6.615], [9.359, 0.224, 11.194], [6.087, 9.876, 14.191], [8.938, 6.659, 6.606], [8.978, 0.225, 6.834], [1.348, 2.122, 11.088], [2.813, 1.052, 8.913], [2.35, 7.057, 10.866], [1.348, 3.589, 10.4], [2.57, 0.959, 15.676], [3.372, 5.816, 11.129], [3.254, 7.848, 14.01], [8.029, 9.513, 7.392], [4.63, 9.892, 14.892], [9.886, 2.094, 24.235], [4.638, 9.928, 23.134], [1.14, 8.489, 24.658], [6.387, 2.093, 24.235], [6.62, 5.819, 20.479], [9.886, 7.344, 24.234], [2.178, 1.942, 20.016], [2.888, 8.811, 22.841], [8.136, 9.931, 23.137], [2.888, 7.34, 24.231], [1.124, 4.396, 21.121], [1.134, 6.048, 24.6], [1.137, 4.677, 23.132], [9.801, 8.687, 20.46], [8.132, 6.05, 24.607], [2.923, 3.776, 20.284], [7.226, 2.031, 19.173], [8.138, 3.243, 24.661], [7.054, 3.095, 16.828], [6.388, 3.563, 22.846], [10.517, 4.131, 14.361], [8.139, 8.492, 24.662], [4.637, 8.489, 24.66], [8.136, 4.68, 23.135], [4.679, 2.072, 16.661], [5.604, 3.141, 18.388], [2.447, 5.187, 17.398], [9.149, 4.837, 18.046], [2.887, 3.561, 22.84], [4.635, 3.24, 24.66], [2.695, 10.547, 20.342], [8.132, 0.801, 24.61], [9.875, 0.841, 22.65], [2.68, 8.476, 19.61], [8.047, 7.468, 17.2], [1.14, 3.239, 24.659], [2.883, 0.836, 22.649], [3.521, 7.002, 20.649], [4.588, 10.176, 21.056], [2.464, 10.607, 18.295], [4.529, 7.237, 15.933], [4.079, 6.34, 17.517], [7.888, 9.915, 20.669], [8.064, 10.176, 17.145], [1.138, 9.927, 23.133], [9.886, 8.815, 22.846], [6.382, 0.84, 22.65], [1.134, 0.798, 24.602], [4.637, 4.678, 23.133], [2.884, 6.086, 22.648], [1.066, 10.369, 12.64], [10.167, 9.102, 18.626], [6.388, 7.341, 24.234], [6.381, 6.09, 22.648], [6.205, 0.932, 20.555], [8.306, 4.789, 20.914], [4.916, 2.441, 20.253], [4.638, 0.798, 24.605], [10.636, 6.944, 20.175], [6.388, 8.814, 22.846], [4.646, 5.035, 21.03], [9.875, 6.09, 22.649], [10.192, 5.076, 19.896], [8.48, 1.596, 17.578], [9.887, 3.565, 22.846], [2.887, 2.091, 24.232], [1.454, 8.495, 17.872], [4.637, 6.047, 24.604], [1.114, 6.667, 17.374], [5.392, 7.448, 19.995], [0.967, 9.814, 21.05], [7.97, 7.357, 20.006], [6.97, 8.651, 14.841], [6.805, 0.799, 14.418], [5.669, 10.496, 18.781], [9.308, 9.688, 13.713], [2.268, 3.37, 16.32], [4.275, 10.359, 17.061], [3.069, 5.723, 15.31], [2.246, 9.614, 14.667], [1.336, 2.028, 17.935], [0.484, 9.164, 15.95], [9.648, 2.146, 15.959], [2.069, 0.21, 10.66], [6.147, 2.686, 14.855], [6.15, 5.826, 15.699], [3.722, 3.781, 18.43], [7.837, 5.296, 16.65], [6.889, 8.707, 18.721], [6.429, 4.96, 18.647], [1.115, 4.06, 18.655], [9.354, 6.49, 15.042], [9.992, 1.574, 18.662], [8.938, 8.749, 15.628], [4.074, 0.176, 11.306]]}, "run_times": ["melt and quench of 2 cells with the learned potential PET-MAD, 64 runs (168 atoms): 2,762 to 5,632 s each on 4 vCPUs (AMD EPYC, Intel Xeon).", "r²SCAN relaxation, 128 runs (168 atoms): 359 to 2,607 s each on 16 vCPUs (AMD EPYC, Intel Xeon).", "HSE06 single point, 4 runs (168 atoms): 468 to 1,078 s each on 16 vCPUs (AMD EPYC, Intel Xeon)."]}